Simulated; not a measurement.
{"formula": "B6P", "space_group": "R-3m", "property": "the elastic constants, and the bulk, shear and Young's moduli, in a hybrid", "method": {"name": "small strains in a hybrid, starting from the crystal as relaxed in PBE0", "program": "dft", "run_in": "PBE0", "as_run": ["The DFT code strained the relaxed crystal in PBE0. Its stresses are corrected for a coarse k-mesh by runs of r²SCAN."], "in_general": "The crystal is strained slightly along each independent direction, in the hybrid that relaxed it and its own magnetic order. Each cell's atoms are relaxed on a coarse k-mesh, and r²SCAN's change of stress on a fine one corrects for that, except in a magnetic or correlated insulator, or where a strain nearly closes r²SCAN's gap. The moduli are Hill's means at 0 K. The DFT code relaxes the crystal and each strained cell's atoms, and gives the stresses. Our own scripts combine them and fit the constants."}, "notes": ["The DFT code strained the relaxed crystal in PBE0. Its stresses are corrected for a coarse k-mesh by runs of r²SCAN."], "structure": {"cell": {"a": 5.965, "c": 11.791}, "sites": [["B", "18h", 0.1044, 0.8956, 0.3826], ["B", "18h", 0.1554, 0.8446, 0.5284], ["P", "6c", 0, 0, 0.0947]], "relaxed_in": "PBE0", "starting_structure": "a calculated one from the Materials Project"}, "values": {"bulk_modulus_in_GPa": 213, "shear_modulus_in_GPa": 205, "Young's_modulus_in_GPa": 466}, "notes_on_the_results": {"notes": ["Elastic constants in GPa (atoms relaxed under strains of about 1%, x along a and y in the plane of a and b): C₁₁ = 503, C₁₂ = 92.1, C₁₃ = 74.2, C₃₃ = 432, C₄₄ = 211, C₁₄ = −6.8.", "A polycrystal, by Hill's mean: bulk modulus 213 GPa, shear modulus 205 GPa, Young's modulus 466 GPa, Poisson's ratio 0.13.", "Held at PBE0's lattice and not its own, and with its atoms relaxed, r²SCAN gives a bulk modulus of 213 GPa and a shear modulus of 205 GPa."]}, "run_times": {"this_calculation": ["r²SCAN relaxation in a fixed cell for the elastic constants (14 atoms, 175 k-points, 4 steps): 6 s on 4 vCPUs (AMD EPYC).", "r²SCAN relaxation in a fixed cell for the elastic constants, 4 runs (14 atoms, 175 k-points): from 5 s (4 steps) to 7 s (5 steps) on 16 vCPUs (AMD EPYC), summing to 24 s.", "PBE0 relaxation in a fixed cell for the elastic constants, 4 runs (14 atoms, 50 k-points, 2 steps): 6 to 8 s each on 16 vCPUs (AMD EPYC), summing to 28 s.", "r²SCAN single point for the elastic constants, 8 runs (14 atoms): from 3 s (50 k-points) to 5 s (175 k-points) on 4 vCPUs (AMD EPYC), summing to 29 s.", "Together these used 16 vCPU-minutes."]}}